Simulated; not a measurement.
{"material": "LaRu₂ on 6H-SiC(0001)", "family": "contacts to silicon carbide", "design": {"semiconductor": "6H-SiC", "face": "(0001)", "contact": "LaRu2"}, "name": "LaRu₂ on 6H-SiC(0001)", "semiconductor": "6H-SiC", "semiconductor_face": "(0001)", "contact": "LaRu2", "contact_structure": "relaxed from COD 1523459", "contact_space_group": "Fd-3m", "spin": "none, so any magnetic order is left out", "terminating_element": null, "segregated_element": null, "method": "Periodic cells of alternating semiconductor and contact, each with two interfaces and its own orientation of the contact, which takes the strain. The learned potential PET-MAD chose each cell's endings and arrangement. Our DFT code then relaxed all but the semiconductor's middle in r²SCAN (PAW, 480 eV). A barrier joins r²SCAN's Fermi level to the bulk's HSE06 band edges through the electrostatic potential in that middle, with spin–orbit coupling in the valence edge. It is the named face's, and the interface energy is the mean of that face's and the opposite one's. The interface energy is against the bulk semiconductor and the strained contact, whose strain energy is the learned potential's, at the chemical potentials given, which are in the middle of any range that is left free, and against the pure element for any added atoms. That with no reservoir has each cell at the potentials that favour it least, of those that the two crystals allow. A relaxation has settled once its forces are under 0.12 eV/Å and the next step promises under 0.03 eV, or once they are under 0.35 eV/Å and two steps have gained under 0.03 eV.", "check_against_measurements": {"summary": "This method failed its comparison with measurements on such contacts. Against 8 published barriers of cleanly laid or reacted contacts on bare 6H-SiC, it was 0.39 eV off (root mean square), and 0.18 eV too high on average. Seven more, on oxygen-covered 3C-SiC, were 0.71 eV too low. Over all 15, the difference between two contacts was 0.51 eV off, which is worse than the 0.41 eV of predicting none, and had the right sign in only 12 of 23 pairs that differ by 0.2 eV or more. Most compounds, and interface energies, are unchecked. The calculated gaps are 0.11 to 0.14 eV under the measured ones in Hara's thesis (Kyoto University). So these values are this method's, and aren't known to be a real contact's.", "properties": {}}, "notes": ["with one cell, the barrier is that of the arrangement found, and another search could give a different one", "on this polar face the barrier is rough, as the potential's slope in the semiconductor's middle is followed in a straight line to the face", "every interface is clean and at 0 K; the search lets the outer 3 to 4 Å of each crystal mix, which for a reactive metal can take up most or all of the contact, as that may be only 11 Å thick", "the search is short and can miss the lowest arrangement, and the barriers have no image lowering or band bending", "the k-mesh is shifted to leave out the zone's centre, so states at a band's very edge aren't sampled; a negative barrier means that the Fermi level lies in the band, and its size is rough", "VASP supplied the band edges' small steps from the k-mesh to the true extrema, and the spin–orbit shift", "the search could add or remove outer atoms, so the element that meets the contact needn't be the one that usually ends this face"], "caution": "Some of these results are doubtful; see the notes after them.", "electron_barrier_eV": 1.14, "hole_barrier_eV": 1.76, "hse06_band_gap_eV": 2.91, "interface_energy_J_per_m2": 0.55, "interface_energy_with_no_reservoir_J_per_m2": 0.81, "values_are": "means over the cells", "cells_without_a_result": 0, "barrier_standard_error_eV": 0.27, "barrier_standard_error_is": "from the 0.27 eV by which such a contact's cells usually scatter", "chemical_potentials_against_the_elements_eV": {"Si": -0.36, "C": -0.36, "La": -0.15, "Ru": -0.08}, "cells": [{"contact_face": "(111)", "contact_strains_percent": [-1.8, -1.8], "area_angstrom2": 24.6, "formula": "C24La7Ru13Si26", "electron_barrier_eV": 1.14, "hole_barrier_eV": 1.76, "interface_energy_J_per_m2": 0.55, "rough_electron_barrier_at_the_opposite_face_eV": 1.42, "k_mesh": [6, 6, 1], "largest_force_eV_per_angstrom": 0.198, "relaxation_settled": true, "thickest_mixed_layer_angstrom": 0.0, "contact_atoms": 20, "contact_atoms_over_3.6_angstrom_from_the_semiconductors": 14, "structure_from_the_learned_potential": {"lattice_angstrom": [[0.0, 5.329, 0.0], [-4.615, -2.664, 0.0], [1.436, 0.811, 37.191]], "species": ["Ru", "Ru", "Ru", "La", "Si", "Si", "C", "C", "C", "Si", "Si", "Si", "C", "C", "C", "Si", "Si", "Si", "C", "C", "C", "Si", "Si", "Si", "C", "C", "C", "Si", "Si", "Si", "C", "C", "C", "Si", "Si", "Si", "C", "C", "C", "Si", "Si", "Si", "C", "C", "C", "Si", "Si", "Si", "C", "C", "C", "Si", "Si", "Si", "Ru", "La", "Ru", "La", "Ru", "Ru", "Ru", "La", "Ru", "La", "Ru", "Ru", "Ru", "La", "Ru", "La"], "cartesian_positions_angstrom": [[-0.758, 0.464, -11.834], [-0.779, 3.102, -11.599], [-3.073, -0.887, -11.568], [-3.079, 1.779, -10.19], [-0.05, 1.706, -9.853], [-1.489, -0.813, -9.816], [-4.619, -0.891, -7.937], [-1.538, -0.886, -7.913], [-3.079, 1.777, -7.721], [-1.551, 2.657, -7.239], [-3.081, 0.012, -7.241], [-4.604, 2.659, -7.231], [-3.08, -0.023, -5.345], [-0.019, 0.012, -5.34], [-1.52, 2.674, -5.344], [-0.001, 1.777, -4.71], [-1.54, 4.441, -4.712], [-3.077, 1.776, -4.74], [0.0, 1.776, -2.831], [-1.538, 4.441, -2.831], [-3.077, 1.776, -2.831], [-1.538, 0.888, -2.204], [-3.077, -1.776, -2.204], [0.0, 3.553, -2.204], [-1.538, 0.888, -0.317], [-3.077, -1.776, -0.317], [0.0, 3.553, -0.317], [-3.077, 0.0, 0.314], [0.0, 0.0, 0.314], [-1.538, 2.664, 0.314], [-3.077, 0.0, 2.206], [0.0, 0.0, 2.206], [-1.538, 2.664, 2.206], [-1.538, 0.888, 2.831], [-3.077, -1.776, 2.831], [0.0, 3.553, 2.831], [-1.538, 0.887, 4.724], [-3.079, -1.775, 4.724], [0.001, 3.556, 4.724], [-0.003, 1.781, 5.345], [-1.541, 4.438, 5.345], [-3.073, 1.778, 5.345], [-3.068, 1.777, 7.24], [-1.541, 4.434, 7.241], [-0.004, 1.783, 7.241], [-4.614, 2.665, 7.834], [-3.076, 0.001, 7.863], [-1.538, 2.665, 7.891], [-4.616, 2.666, 9.687], [-3.078, 0.001, 9.776], [-1.54, 2.666, 9.852], [-1.524, -0.843, 10.388], [-4.586, -0.923, 10.389], [-3.124, 1.77, 10.39], [-4.616, 2.663, 12.056], [-1.529, 2.663, 13.012], [-4.602, 2.664, 14.397], [-3.068, -0.001, 14.387], [-0.812, 3.93, 16.296], [-0.812, 1.393, 16.319], [-2.995, 2.657, 16.329], [-3.11, -0.029, 17.978], [-1.57, 2.636, 18.693], [-0.054, 5.282, 19.145], [-2.351, 1.342, 20.856], [-2.42, -1.352, 20.908], [-4.593, -0.066, 20.923], [-0.154, 5.207, 22.56], [-3.222, -0.107, 23.287], [-1.686, 2.548, 23.748]]}, "structure_relaxed_in_r2scan": {"lattice_angstrom": [[0.0, 5.329, 0.0], [-4.615, -2.664, 0.0], [1.475, 0.846, 37.09]], "species": ["Ru", "Ru", "Ru", "La", "Si", "Si", "C", "C", "C", "Si", "Si", "Si", "C", "C", "C", "Si", "Si", "Si", "C", "C", "C", "Si", "Si", "Si", "C", "C", "C", "Si", "Si", "Si", "C", "C", "C", "Si", "Si", "Si", "C", "C", "C", "Si", "Si", "Si", "C", "C", "C", "Si", "Si", "Si", "C", "C", "C", "Si", "Si", "Si", "Ru", "La", "Ru", "La", "Ru", "Ru", "Ru", "La", "Ru", "La", "Ru", "Ru", "Ru", "La", "Ru", "La"], "cartesian_positions_angstrom": [[-0.772, 0.443, -11.594], [-0.767, 3.125, -11.638], [-3.06, -0.894, -11.602], [-3.072, 1.78, -10.198], [0.008, 1.802, -9.847], [-1.538, -0.904, -9.792], [-4.615, -0.89, -7.938], [-1.536, -0.889, -7.904], [-3.076, 1.776, -7.744], [-1.554, 2.652, -7.239], [-3.078, 0.02, -7.241], [-4.597, 2.655, -7.24], [-3.079, -0.022, -5.344], [-0.016, 0.011, -5.342], [-1.519, 2.672, -5.342], [0.0, 1.776, -4.71], [-1.538, 4.44, -4.714], [-3.076, 1.775, -4.738], [0.0, 1.776, -2.831], [-1.538, 4.441, -2.831], [-3.077, 1.776, -2.831], [-1.538, 0.888, -2.204], [-3.077, -1.776, -2.204], [0.0, 3.553, -2.204], [-1.538, 0.888, -0.317], [-3.077, -1.776, -0.317], [0.0, 3.553, -0.317], [-3.077, 0.0, 0.314], [0.0, 0.0, 0.314], [-1.538, 2.664, 0.314], [-3.077, 0.0, 2.206], [0.0, 0.0, 2.206], [-1.538, 2.664, 2.206], [-1.538, 0.888, 2.831], [-3.077, -1.776, 2.831], [0.0, 3.553, 2.831], [-1.538, 0.885, 4.721], [-3.08, -1.777, 4.721], [0.0, 3.554, 4.721], [-0.004, 1.779, 5.347], [-1.541, 4.435, 5.347], [-3.073, 1.776, 5.348], [-3.072, 1.776, 7.24], [-1.542, 4.432, 7.239], [-0.007, 1.779, 7.24], [-4.618, 2.662, 7.845], [-3.079, -0.003, 7.867], [-1.54, 2.662, 7.898], [-4.619, 2.661, 9.701], [-3.08, -0.004, 9.76], [-1.542, 2.661, 9.847], [-1.538, -0.848, 10.408], [-4.582, -0.918, 10.409], [-3.121, 1.754, 10.406], [-4.619, 2.659, 12.062], [-1.552, 2.65, 13.047], [-4.642, 2.635, 14.4], [-3.101, -0.022, 14.386], [-0.836, 3.898, 16.277], [-0.861, 1.37, 16.253], [-3.011, 2.646, 16.249], [-3.125, -0.042, 17.967], [-1.596, 2.599, 18.637], [-0.056, 5.285, 19.121], [-2.356, 1.322, 20.878], [-2.376, -1.364, 20.913], [-4.609, -0.03, 20.922], [-0.082, 5.279, 22.466], [-3.152, -0.058, 23.35], [-1.609, 2.612, 23.721]]}}], "notes_on_the_results": {"notes": ["the search could add or remove atoms at the chemical potentials given, as if from a reservoir, and the interface energy includes what that gained; had the two crystals been their only source, with pure elements left over, the same cells would give 0.81 J/m², or less if those elements reacted in turn", "the learned potential has this contact's own cell up to 5% from r²SCAN's, so its choice of cells, and the strain energy that the interface energy rests on, are less sure"]}, "run_times": ["structure search with the learned potential PET-MAD (70 atoms): 412 s on 16 vCPUs (AMD EPYC).", "r²SCAN relaxation in our DFT code (70 atoms): 297 s on 16 vCPUs (Intel Xeon).", "r²SCAN single point in our DFT code (70 atoms): 295 s on 16 vCPUs (Intel Xeon)."]}